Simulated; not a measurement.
{"formula": "ZrSeS", "space_group": "P3m1", "property": "an insulator's quasiparticle gap, as photoemission measures it", "method": {"name": "a repeat of G₀W₀, starting from the crystal as relaxed in r²SCAN+rVV10", "program": "VASP 6.6.1", "settings": {"start": "r²SCAN"}, "as_run": ["G₀W₀ was repeated only on a coarser k-mesh and with the smaller bases, with no estimate of the repeat's own error. The corrections for finer meshes and for the largest basis are our DFT code's in both results, and are unchecked."], "by_quantity": ["band gap, least direct gap: G₀W₀ from r²SCAN"], "the_first_calculation_in_general": "One step of many-body perturbation theory corrects a starting functional's band edges for screened exchange and correlation. Excitons, phonons and spin–orbit coupling, which usually lower absorption edges, are left out. Started from r²SCAN it averaged 0.1 eV above 24 simple solids' measured gaps, and started from HSE06 0.3, scattering by 0.2. From r²SCAN, shallow filled d levels left gaps too narrow, by 1.4 eV in CuCl and 0.5 in ZnO, probably partly because our basis is incomplete. Our DFT code calculates the quasiparticle levels. Our own scripts extrapolate them in plane waves and k-points, interpolate the corrections onto the crystal's denser bands, and for heavy atoms may estimate spin–orbit coupling from its effect in r²SCAN.", "caveats": ["Real crystals have S and Se mixed at random. This is an ordered model, with S on one side of each layer and Se on the other."]}, "caution": "Some of these results are doubtful; see the notes after them.", "structure": {"cell": {"a": 3.731, "c": 6.029}, "sites": [["Zr", "1a", 0, 0, 0], ["Se", "1b", "1/3", "2/3", 0.2686], ["S", "1c", "2/3", "1/3", 0.7697]], "relaxed_in": "r²SCAN+rVV10", "starting_structure": "a calculated one from the Materials Project"}, "values": {"band_gap_by_G₀W₀_from_r²SCAN_in_eV": 1.6, "least_direct_gap_by_G₀W₀_from_r²SCAN_in_eV": 2.28, "excess_of_the_least_direct_gap_over_the_band_gap_by_G₀W₀_from_r²SCAN_in_eV": 0.68}, "notes_on_the_results": {"notes": ["VASP repeated G₀W₀ from r²SCAN on the ground state's structure, with its own PAW files, on 9 k-points. A band edge lies off that mesh, so the two codes are taken to differ there as they do on it. VASP also repeated the runs that extrapolate the basis, up to a cutoff of 260 eV in the screening, on a coarse mesh. The corrections for finer meshes and higher cutoffs are our DFT code's.", "Band gap by G₀W₀: 1.60 eV with VASP's runs in place of those of our DFT code, against 1.57 from our DFT code alone. The least direct gap is 2.28 eV, against 2.26.", "G₀W₀ was repeated only on a coarser k-mesh and with the smaller bases, with no estimate of the repeat's own error. The corrections for finer meshes and for the largest basis are our DFT code's in both results, and are unchecked."]}, "run_times": {"this_calculation": ["VASP, G₀W₀@r²SCAN quasiparticle energies with their ground state, 3 runs (3 atoms, 9 k-points): from 52 s (192 bands, 100 eV screening cutoff) to 99 s (720 bands, 260 eV screening cutoff) on 16 vCPUs, summing to 3.7 min."]}}